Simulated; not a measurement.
{"subject": "Segregation of P to the coincidence interface of Cu(111) with N-terminated TiN(111)", "series": ["Guests at the coincidence interface of Cu(111) with N-terminated TiN(111), in which the guest changes", "P at the interfaces of Cu (fcc), in which the other material or the faces that meet changes"], "method": "Plane-wave PAW r²SCAN, at a cutoff of 510 eV, with no spin–orbit coupling, zero-point energy or entropy. The periodic cell has 147 sites and one guest for every 0.66 nm² of the interface, 8.8 Å from its images. Its size is fixed, and its second interface, whose atoms are held, is 14.0 Å away across the Cu. The learned potential PET-MAD proposed forms at the interface from 49 starts. r²SCAN relaxed 5 of those forms, mostly the likeliest to be lowest. The perfect crystal, in a cell of 108 sites, was searched likewise. The starts had the guest both on sites and in holes, and an atom that it replaces goes to the perfect crystal. A guest beside a vacancy wasn't tried, and a large one may lie lower there. Nor was it tried on the sites of the TiN or inside that, where it may lie lower. Relaxations ran to 0.015 eV/Å, looser than the program's default, on 6 k-points with a Gaussian smearing of 0.25 eV. Each energy is a single point on 36 k-points, at a smearing of 0.15 eV, with a search for lower electronic states, extrapolated to no smearing. In those the program solves a few k-points and interpolates to the rest, which isn't its default, and the search's trials take a coarser mesh. The other cells' meshes are about as dense. The other methods are such single points on r²SCAN's lowest structures, scaled to their own volume of Cu: PBEsol (480 eV, lengths × 0.9964) and RPBE (480 eV, lengths × 1.0269). Neighbours are an element's atoms up to 1.25 times as far as its nearest. A segregation energy is a form's energy less that of the guest's lowest form in the perfect crystal, so a negative one means that the interface binds it. Whether the guest would dissolve or precipitate isn't tested.", "known_errors": "In our tests on 6 cases at interfaces, twice the area moved the lowest segregation energy by 0.04 eV on average (8% of the mean size, and at most 0.11 eV), and the change in the work of separation by 0.07 eV on average (8% of the mean size, and at most 0.18 eV). Harder searches on other potentials found a form over 0.05 eV lower, in the bulk or at the interface, in none of 20 random cases, and on the faces in 4 of 20. None of those tests had a compound wire or SiO2. ", "lab_check": "Too few measurements could be compared to pass or fail our segregation energies at interfaces. Against the only one, a loosely measured enthalpy at Al's interface with Al₂O₃, r²SCAN bound the guest too weakly, by 57% of the measured size.", "clean_interface": {"method": "r²SCAN", "surface_cells_of_wire_and_partner": [4, 3], "angle_between_their_shortest_lattice_vectors_deg": 30.0, "wire_strain_percent": 0, "partner_principal_strains_percent": [-2.4, -2.4], "wire_thickness_A": 14.0, "partner_thickness_A": 8.9, "wire_atoms_in_a_full_layer": 12, "wire_atoms_added_at_the_interface": 0, "wires_outer_layers": [{"atoms": 12, "spacing_from_the_partners_first_layer_A": 1.69}], "pairs_across_the_interface": {"Cu-N": {"shortest_A": 1.9, "within_2.44_A": {"pairs_per_nm2": 31.6, "mean_A": 2.13}}, "Cu-Ti": {"shortest_A": 2.81, "within_3.5_A": {"pairs_per_nm2": 27.1, "mean_A": 3.06}}}, "work_of_separation_J_m2": 2.07, "work_of_parting_one_layer_within_the_wire_J_m2": 3.47, "found_by": "learned potentials' searches over translations and the number of the wire's atoms, with the lowest forms relaxed in r²SCAN. The orientation and termination were chosen, and the interface was kept sharp."}, "in_the_perfect_crystal": [{"form": "in place of Cu", "r²SCAN": {"site_without_the_guest": {"neighbours": "12 Cu at a mean 2.53 Å", "Voronoi_volume_A3": 11.4}, "guest_to_neighbours_A": {"Cu": [2.53, 2.53, 2.53, 2.53, 2.53, 2.53, 2.53, 2.53, 2.53, 2.53, 2.53, 2.53]}, "guest_Voronoi_volume_A3": 11.4, "largest_move_of_the_host_A": 0.03, "guest_Bader_charge_e": -0.57}}], "at_the_interface": [{"form": "in place of Cu, 1.0 Å from the plane (the tightest site)", "such_places_per_nm2": 4.52, "r²SCAN": {"site_without_the_guest": {"neighbours": "1 N at a mean 1.90 Å and 9 Cu at a mean 2.50 Å", "Voronoi_volume_A3": 10.6}, "guest_to_neighbours_A": {"N": [1.72]}, "guest_Voronoi_volume_A3": 10.2, "largest_move_of_the_host_A": 0.09, "guest_Bader_charge_e": 0.3, "segregation_energy_eV": -0.22}}, {"form": "in place of Cu, 2.9 Å from the plane", "such_places_per_nm2": 13.55, "r²SCAN": {"site_without_the_guest": {"neighbours": "12 Cu at a mean 2.52 Å", "Voronoi_volume_A3": 11.4}, "guest_to_neighbours_A": {"Cu": [2.36, 2.5, 2.5, 2.51, 2.52, 2.52, 2.54, 2.54, 2.56, 2.57, 2.57, 2.58]}, "guest_Voronoi_volume_A3": 11.3, "largest_move_of_the_host_A": 0.07, "guest_Bader_charge_e": -0.56, "segregation_energy_eV": 0.07}}, {"form": "in place of Cu, 2.9 Å from the plane (the roomiest site)", "such_places_per_nm2": 4.52, "r²SCAN": {"site_without_the_guest": {"neighbours": "12 Cu at a mean 2.53 Å", "Voronoi_volume_A3": 11.5}, "guest_to_neighbours_A": {"Cu": [2.48, 2.48, 2.48, 2.51, 2.51, 2.52, 2.54, 2.54, 2.55, 2.59, 2.59, 2.6]}, "guest_Voronoi_volume_A3": 11.5, "largest_move_of_the_host_A": 0.03, "guest_Bader_charge_e": -0.55, "segregation_energy_eV": 0.21}}, {"form": "in place of Cu, 0.8 Å from the plane", "such_places_per_nm2": 13.55, "r²SCAN": {"site_without_the_guest": {"neighbours": "2 N at a mean 2.17 Å, 9 Cu at a mean 2.53 Å and 3 Ti at a mean 3.28 Å", "Voronoi_volume_A3": 10.9}, "guest_off_that_site_A": 0.59, "guest_to_neighbours_A": {"Cu": [2.24, 2.25, 2.25, 2.46, 2.52, 2.52, 2.54, 2.58, 2.61], "N": [2.73, 2.76, 3.39]}, "guest_Voronoi_volume_A3": 11.3, "largest_move_of_the_host_A": 0.19, "guest_Bader_charge_e": -0.37, "segregation_energy_eV": 0.55}}], "lowest_form": {"segregation_energy_eV": {"r²SCAN": -0.22, "PBEsol": -0.35, "RPBE": -0.23}, "agreement": "The methods agree on the sign. In r²SCAN, PBEsol and RPBE the interface binds the guest. They span 0.13 eV, or 37% of the largest."}, "cohesion": {"method": "The cell is parted between its two materials by 13 Å of vacuum, with a dipole correction, and relaxed. The change in the work of separation is the guest's energy on the faces less that in its lowest form at the interface (Rice and Wang's measure), so a positive one strengthens it and a negative one embrittles it. This is ideal brittle parting, with no plasticity, and it matters only as far as the guest gathers there. r²SCAN relaxed 4 of the potential's forms on the faces. The two materials stay joined at the cell's second interface.", "lab_check": "This sort missed its lab check, of the sign of a guest's effect on adhesion. With the guest in the lowest form that counted on either face, r²SCAN (in some cases r²SCAN+rVV10) had the right sign in 12 of 13 cases where it lowers a measured adhesion, and in 6 of 11 where it raises one (3 of 11 before we found values on oxides' faces unsound, and stopped counting them). With the guest kept on the wire's face those were 9 of 13 and 9 of 11. Most of the measurements are loose, and a bare face can be far more reactive than a real one.", "with_the_guest_on_the_face_of_the_wire": {"form": "in place of Cu, in the outermost plane of the face of Cu", "r²SCAN": {"site_without_the_guest": {"neighbours": "9 Cu at a mean 2.52 Å"}, "guest_to_neighbours_A": {"Cu": [2.5, 2.5, 2.51, 2.51, 2.51, 2.51, 2.52, 2.52, 2.53]}, "largest_move_of_the_host_A": 0.04, "guest_Bader_charge_e": -0.61, "change_in_work_function_eV": -0.09, "segregation_energy_eV": -1.01}, "change_in_work_of_separation_eV_per_guest": {"r²SCAN": -0.79, "PBEsol": -0.54, "RPBE": -0.55}, "at_this_coverage": {"r²SCAN": {"J_m2": -0.19, "percent_of_the_clean_work": -9.2}}, "agreement": "The methods agree on the sign. In r²SCAN, PBEsol and RPBE it lowers the work of this parting, which isn't the easiest. They span 0.25 eV, or 32% of the largest."}, "with_the_guest_on_the_face_of_the_other_material": {"form": "added, 1.0 Å beyond the outermost plane of the face of TiN", "r²SCAN": {"guest_to_neighbours_A": {"N": [1.74, 1.74, 1.74]}, "largest_move_of_the_host_A": 0.25, "guest_Bader_charge_e": 2.22, "change_in_work_function_eV": -1.22, "segregation_energy_eV": -1.97}, "change_in_work_of_separation_eV_per_guest": {"r²SCAN": -1.75, "RPBE": -1.32}, "at_this_coverage": {"r²SCAN": {"J_m2": -0.42, "percent_of_the_clean_work": -20.4}}}}, "structure": {"about": "The lowest form at the interface, relaxed in r²SCAN, in Å, from the guest outwards. The interface is normal to z.", "cell": [[7.585, 4.379, 0.0], [-7.585, 4.379, 0.0], [0.0, 0.0, 22.909]], "atoms": "P 0.00 0.00 0.00; N 0.00 0.00 1.72; Cu -2.47 -0.01 0.06; Cu 1.23 2.14 0.06; Cu 1.25 -2.14 0.06; Cu -0.01 -1.47 -2.01; Cu -1.27 0.75 -2.01; Cu 1.28 0.73 -2.01; Cu -1.27 2.21 0.04; Cu -1.28 -2.21 0.04; Cu 2.55 0.00 0.04; Ti 0.86 1.49 2.81; Ti 0.85 -1.49 2.81; Ti -1.72 0.00 2.81; N 0.00 2.91 1.68; N 2.52 1.45 1.68; N 2.52 -1.46 1.68; N -2.52 -1.46 1.68; N -2.53 1.45 1.68; N 0.00 -2.92 1.68; Cu -2.56 -1.47 -2.01; Cu 0.00 2.95 -2.01; Cu 2.56 -1.48 -2.01; Cu -1.26 -0.73 -4.06; Cu 0.00 1.46 -4.06; Cu 1.26 -0.73 -4.06; Ti 3.36 0.00 2.74; Ti -1.68 2.91 2.74; Ti -1.68 -2.91 2.74; Cu -3.78 0.72 -2.03; Cu 1.27 -3.63 -2.03; Cu 2.52 2.91 -2.03; Cu -1.25 -3.65 -2.04; Cu -2.53 2.91 -2.04; Cu 3.79 0.74 -2.04; Cu -3.80 2.16 0.07; Cu -3.81 -2.17 0.07; N -0.84 1.45 4.07; N 1.68 0.00 4.07; N -0.84 -1.46 4.07; Cu -2.53 1.46 -4.09; Cu 0.00 -2.92 -4.09; Cu 2.53 1.46 -4.09; Cu -5.06 0.00 -0.08; Cu 5.06 0.00 -0.08; Ti -4.21 -1.47 2.75; Ti -4.21 1.46 2.75; N 1.68 2.92 4.08; N 1.68 -2.93 4.08; N -3.38 0.00 4.08; Ti 0.00 0.00 5.31; N 5.05 0.00 1.81; N -5.06 0.00 1.81; Cu -2.52 -2.92 -4.09; Cu -1.26 3.65 -4.09; Cu -3.79 -0.73 -4.09; Cu 3.79 -0.73 -4.09; N 4.21 1.46 4.08; N 4.21 -1.47 4.08; Ti -0.01 2.91 5.31; Ti 2.52 1.45 5.31; Ti -2.52 1.46 5.31; Ti 2.52 -1.46 5.31; Ti -2.52 -1.46 5.31; Ti -0.01 -2.92 5.31; Cu 0.00 0.00 -6.14; Cu 1.26 -2.18 -6.14; Cu -2.52 0.00 -6.14; Cu 1.26 2.19 -6.14; Cu -1.26 2.18 -6.14; Cu -1.26 -2.18 -6.15; Cu 2.52 0.00 -6.15; Cu -5.05 1.46 -4.09; N 0.84 1.46 6.54; N 0.84 -1.47 6.54; N -1.69 0.00 6.54; Ti -6.75 0.00 2.75; Ti -5.06 0.00 5.29; Ti 5.05 0.00 5.31; N 3.37 0.00 6.54; N -1.69 2.92 6.54; N -1.69 -2.92 6.54; Cu -3.79 2.19 -6.15; Cu 0.00 -4.38 -6.15; Cu 3.79 2.19 -6.15; Cu -7.56 0.00 0.07; Cu -6.32 -0.73 -4.09; N 6.74 0.00 4.08; N -4.22 1.46 6.53; N -4.22 -1.47 6.53; Cu -5.06 0.00 -6.16; Cu 5.06 0.00 -6.16; Ti 1.69 -0.01 7.86; Ti -0.85 1.46 7.86; Ti -0.85 -1.47 7.86; Cu 0.00 -1.47 -8.21; Cu -1.27 0.73 -8.21; Cu 1.26 0.73 -8.21; Ti 1.68 2.91 7.86; Ti 1.68 -2.92 7.86; Ti -3.37 -0.01 7.86; Cu 0.00 2.92 -8.20; Cu 2.53 -1.46 -8.20; Cu -2.53 -1.46 -8.20; N 0.00 -0.01 8.80; Ti 4.21 1.46 7.86; Ti 4.21 -1.47 7.86; Cu 2.52 2.91 -8.21; Cu 3.79 0.73 -8.21; Cu -3.79 0.73 -8.21; Cu 1.26 -3.65 -8.21; Cu -2.53 2.91 -8.21; Cu -1.26 -3.65 -8.21; N -6.75 0.00 6.53; N 2.52 1.45 8.93; N -2.53 1.45 8.93; N 0.00 -2.92 8.93; N 0.00 2.91 8.94; N 2.52 -1.46 8.94; N -2.53 -1.46 8.94; N 5.05 0.00 8.80; N -5.06 0.00 8.80; Ti 6.74 -0.01 7.86; Cu 1.27 -0.75 -10.26; Cu 0.00 1.47 -10.26; Cu -1.28 -0.74 -10.26; Cu 0.00 -0.01 10.70; Cu 2.52 1.45 -10.31; Cu -2.53 1.45 -10.31; Cu 0.00 -2.92 -10.31; Cu 2.50 0.00 10.55; Cu -1.26 2.16 10.55; Cu -1.25 -2.17 10.55; Cu 1.27 2.20 10.55; Cu 1.27 -2.22 10.55; Cu -2.56 0.00 10.55; Cu 3.78 -0.73 -10.26; Cu -1.26 3.63 -10.26; Cu 1.25 3.64 -10.26; Cu -2.53 -2.91 -10.26; Cu 2.53 -2.91 -10.26; Cu -3.79 -0.75 -10.26; Cu 3.80 2.16 10.55; Cu 3.80 -2.17 10.55; Cu 5.05 0.00 10.70; Cu -5.06 0.00 10.70; Cu 7.56 0.00 10.55"}, "run_times": ["relaxations with the learned potential PET-MAD, which propose the guest's sites, 3 runs (108 to 147 atoms): 177 to 255 s each on 16 vCPUs (AMD EPYC, Intel Xeon).", "r²SCAN relaxation, 12 runs (108 to 148 atoms): 95 to 1,046 s each on 8 vCPUs (AMD EPYC, Intel Xeon).", "r²SCAN single point, with a search for lower electronic states, in the DFT code (108 atoms): 36 s on one H200.", "r²SCAN single point, with a search for lower electronic states, in the DFT code, 8 runs (108 to 148 atoms): 676 to 2,317 s each on 16 vCPUs (AMD EPYC, AMD EPYC 9755, Intel Xeon).", "PBEsol stresses of the perfect crystal, for its lattice, in the DFT code (1 atoms): 4 s on 16 vCPUs (AMD EPYC).", "PBEsol single point, with a search for lower electronic states, in the DFT code, 5 runs (108 to 148 atoms): 512 to 2,225 s each on 16 vCPUs (Intel Xeon).", "PBEsol single point, with a search for lower electronic states, in the DFT code, 2 runs (108 to 147 atoms): 22 to 31 s each on one H200.", "RPBE stresses of the perfect crystal, for its lattice, in the DFT code (1 atoms): 5 s on 16 vCPUs (AMD EPYC).", "RPBE single point, with a search for lower electronic states, in the DFT code, 5 runs (108 to 148 atoms): 444 to 893 s each on 16 vCPUs (AMD EPYC, Intel Xeon).", "RPBE single point, with a search for lower electronic states, in the DFT code (108 atoms): 30 s on one H100.", "r²SCAN single point, with a search for lower electronic states, in the DFT code, 2 runs (147 atoms): 46 to 67 s each on one H100.", "RPBE single point, with a search for lower electronic states, in the DFT code, 2 runs (147 atoms): 29 to 37 s each on one H200.", "r²SCAN relaxation (147 atoms): 27 s on one H100.", "r²SCAN relaxation, 6 runs (147 to 148 atoms): 304 to 1,023 s each on 16 vCPUs (AMD EPYC, Intel Xeon).", "PBEsol single point, with a search for lower electronic states, in the DFT code (147 atoms): 39 s on one H100."]}